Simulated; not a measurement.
{"formula": "Sc3Ni20B6", "space_group": "Fm-3m", "property": "plasma frequency and Fermi velocity", "method": {"name": "r²SCAN", "program": "The DFT code and BoltzTraP2 26.3.1", "known_error": "In our tests on 28 metals, its plasma frequencies missed the measured ones by 13% in the median and were mostly too high, most of all in the magnets Fe and FeSn, at 1.7 and 2.6 times the measured."}, "notes": ["BoltzTraP2 interpolated the bands from 195 irreducible k-points. The sums over the Fermi surface are at 300 K, without spin–orbit coupling. The plasma frequency is Drude's, unscreened. All electrons are taken to have one mean free path λ, which isn't calculated. Correlations that make electrons heavier are left out."], "values": {"plasma_frequency_eV": 2.68, "rms_fermi_velocity_1e5_m_per_s": 2.15, "resistivity_times_mean_free_path_1e-16_ohm_m2": 16.1}, "structure": {"cell": {"a": 10.541}, "sites": [["Sc", "4a", 0, 0, 0], ["Sc", "8c", 0.25, 0.25, 0.25], ["Ni", "32f", 0.3858, 0.3858, 0.3858], ["Ni", "48h", 0, 0.1717, 0.1717], ["B", "24e", 0.2677, 0, 0]], "relaxed_in": "r²SCAN", "starting_structure": "a calculated one from the Materials Project"}, "ground_state": {"method": "r²SCAN", "program": "dft", "energy_above_hull_meV_per_atom": 0, "magnetic_order": "none"}, "notes_on_the_results": {"notes": ["On their own k-mesh, these sums have 0.60 states per eV and atom at the Fermi level."]}, "run_times": {"this_property": ["r²SCAN single point with band energies, 7 runs (29 atoms, 6×6×6 k-mesh): from 16 s (bands at 35 k-points) to 1.8 min (bands at 320 k-points) on 16 vCPUs (AMD EPYC), summing to 5.5 min.", "BoltzTraP2, band interpolation and Boltzmann transport, 4 runs (29 atoms): from 5 s (11 bands, 20 irreducible k-points) to 7 s (12 bands, 195 irreducible k-points) on 4 vCPUs (AMD EPYC), summing to 23 s.", "Together these used 89 vCPU-minutes."]}}